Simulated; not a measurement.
{"formula": "CaWO4", "space_group": "I4_1/a", "property": "point defect", "of": {"defect": "La on Ca's site"}, "method": {"name": "HSE06 supercell at one k-point, with the atoms held where r²SCAN left them after a search in PBEsol, and corrected for its size", "program": "VASP 6.6.1, with our DFT code for the band gap and the permittivities, and pydefect 0.10.1 for the correction", "known_error": "Twenty donors' levels were 0.13 eV from measured ones on average, but the eight deeper than 0.1 eV were 0.3 off and the worst 1.2."}, "notes": ["Charges from +1 to −1 were calculated, in a supercell of 60 atoms whose images lie 10.0 Å apart. There, at one mean-value k-point, away from Γ, VASP relaxed nine defect structures with PBEsol, and then, with r²SCAN, the best at each charge that the defect held. A relaxation stops, often at its first step in the second functional, once it is predicted to gain under 4 meV more in the first or 8 meV in the second, and that gain is counted. One that runs out of steps may have up to 50 meV left. The size correction (after Kumagai and Oba) uses a static permittivity of 9.3 to 10.9 by axis.", "Only the nearest neighbours are listed, so longer bonds may be left out.", "In such a compound of W, HSE06's gap may be too wide as well as too narrow, and the levels' depths err with it.", "The remaining notes are on the crystal's structure and ground state.", "In a wide-gap oxide of Ti, V, Nb, Ta, Mo or W, the gap in r²SCAN is typically 0 to 15% below the measured edge of absorption, by our tests."], "caution": "Some of these results are doubtful; see the notes after them.", "structure": {"origin_choice": 2, "cell": {"a": 5.243, "c": 11.342}, "sites": [["Ca", "4a", 0, 0.25, 0.125], ["W", "4b", 0, 0.25, 0.625], ["O", "16f", 0.1533, 0.0086, 0.711]], "relaxed_in": "r²SCAN", "starting_structure": "a measured one from the Crystallography Open Database"}, "values": {"host_band_gap_eV": 5.69, "stable_charges": [1, 0], "further_charges_may_be_stable": true, "transition_levels": [{"charges": "+1/0", "above_valence_band_eV": 4.95, "below_conduction_band_eV": 0.74}]}, "ground_state": {"method": "r²SCAN", "program": "our DFT code", "energy_above_hull_meV_per_atom": 0, "magnetic_order": "none"}, "notes_on_the_results": {"notes": ["VASP then ran HSE06 on two of the defect's structures and on the perfect cell, with the atoms held. Those are the states that were stable in r²SCAN or might become so, and the hybrid hasn't tested any other charge. The valence-band top is the perfect cell's highest level, moved by r²SCAN's step from its k-point to the true top, and the gap of 5.7 eV is HSE06's by our DFT code. These values leave out spin–orbit coupling, which narrows the ground state's gap by 0.04 eV.", "As the Fermi level rises through the gap, the defect's charge goes from +1 to 0. (+1/0) lies 4.95 eV above the valence-band top and 0.74 eV below the conduction-band bottom. No negative state was found to be stable in the gap (but no starting structure put a second electron into the first one's distortion).", "Counting from the valence-band top, the study from r²SCAN's energies, in the same gap, has (+1/0) at 4.46 eV. That study's energy at a charge of 0 isn't plain r²SCAN's, whose self-interaction tends to spread a carrier. The trapped electron's energy is taken from its orbital, as calculated in the same structure without that carrier.", "At a charge of +1, it has 8 O at 2.47 Å, where Ca had 8 O at 2.44 to 2.47 Å. At a charge of 0, with one unpaired electron and 82% of the atoms' spin on one W, it has 8 O at 2.40 to 2.53 Å, where Ca had 8 O at 2.44 to 2.47 Å.", "With self-interaction taken out, the study in r²SCAN traps an electron 1.23 eV from the conduction-band bottom, at a charge of 0. Methods can differ by half an eV or more on such a carrier, even on one structure.", "Where La has a partly filled d or f shell, its levels are less sure, since its structures and spins are r²SCAN's, and a hybrid too can misplace such a shell. At a charge of −1 the extra electrons spread widely from each of the search's usual starting structures that settled in PBEsol, whose conduction band lies too low. So four distorted starting structures were relaxed again at a k-point where that band lies 0.13 eV higher. None gave a settled structure with those electrons localised in the gap. A DX centre isn't ruled out.", "The remaining notes are on the crystal's structure and ground state.", "An estimate puts this formula's other structure higher. It rests on a stored DFT result in our DFT code's r²SCAN+rVV10, shifted by a fit to the scale of our DFT code's r²SCAN. Only the shift depends on a structure that a learned potential relaxed."]}, "run_times": {"this_property": ["Our DFT code, r²SCAN single point (12 atoms, 75 k-points): 6 s on 4 vCPUs (AMD EPYC).", "Our DFT code, HSE06 single point with band energies (12 atoms, 32 k-points, bands at 1 k-point): 16 s on 16 vCPUs (AMD EPYC).", "Our DFT code, r²SCAN single point with band energies (12 atoms, 128 k-points, bands at 4 k-points): 9 s on 4 vCPUs (AMD EPYC).", "Our DFT code, r²SCAN DFPT Γ-point phonons, permittivity and Born charges with their ground state (12 atoms, 75 k-points, further k-points of its own for the field's response): 15 s on 16 vCPUs (AMD EPYC).", "pydefect, finite-size charge corrections, 15 runs: 2 to 3 s each on 4 vCPUs, summing to 31 s.", "Its runs, timed or not, include those on the perfect crystal, and the semilocal search for the defect's structures."]}}